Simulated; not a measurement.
{"formula": "CaAgIn2", "space_group": "Cmcm", "property": "plasma frequency and Fermi velocity", "method": {"name": "r²SCAN", "program": "The DFT code and BoltzTraP2 26.3.1", "known_error": "In our tests on 28 metals, its plasma frequencies missed the measured ones by 13% in the median and were mostly too high, most of all in the magnets Fe and FeSn, at 1.7 and 2.6 times the measured."}, "notes": ["BoltzTraP2 interpolated the bands from 480 irreducible k-points. The sums over the Fermi surface are at 300 K, without spin–orbit coupling. The plasma frequency is Drude's, unscreened. All electrons are taken to have one mean free path λ, which isn't calculated. Correlations that make electrons heavier are left out."], "values": {"plasma_frequency_eV": 4.42, "rms_fermi_velocity_1e5_m_per_s": 8.33, "resistivity_times_mean_free_path_1e-16_ohm_m2": 21.8, "lowest_plasma_frequency_eV": 3.77, "highest_plasma_frequency_eV": 4.9, "resistivity_times_mean_free_path_along_best_axis_1e-16_ohm_m2": 17.4, "resistivity_times_mean_free_path_along_worst_axis_1e-16_ohm_m2": 28.8}, "structure": {"cell": {"a": 4.687, "b": 10.896, "c": 7.538}, "sites": [["Ca", "4c", 0, 0.0786, 0.25], ["Ag", "4c", 0, 0.7913, 0.25], ["In", "8f", 0, 0.3663, 0.0525]], "relaxed_in": "r²SCAN", "starting_structure": "a calculated one from the Alexandria database"}, "ground_state": {"method": "r²SCAN", "program": "dft", "energy_above_hull_meV_per_atom": 5, "magnetic_order": "none"}, "notes_on_the_results": {"notes": ["The plasma frequency is 4.90 eV along a, 4.51 along b and 3.77 along c, with a root mean square of 4.42. On their own k-mesh, these sums have 0.26 states per eV and atom at the Fermi level.", "The resistivity times λ is 17.4 × 10⁻¹⁶ Ω m² along a, 22.1 along b and 28.8 along c, with a harmonic mean of 21.8."]}, "run_times": {"this_property": ["r²SCAN single point with band energies (8 atoms, 240 k-points, bands at 78 k-points): 21 s on 4 vCPUs (AMD EPYC).", "r²SCAN single point with band energies, 4 runs (8 atoms, 240 k-points): from 10 s (bands at 480 k-points) to 20 s (bands at 320 k-points) on 16 vCPUs (AMD EPYC), summing to 61 s.", "BoltzTraP2, band interpolation and Boltzmann transport, 3 runs (8 atoms, 5 bands): from 8 s (78 irreducible k-points) to 11 s (480 irreducible k-points) on 4 vCPUs (AMD EPYC), summing to 27 s.", "Together these used 19 vCPU-minutes."]}}